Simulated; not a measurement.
{"formula": "HgGa4P4Se", "space_group": "R3m", "property": "band gap under pressure", "method": {"name": "r²SCAN, from cells of slightly less and more volume with the shape and atoms relaxed, at 0 K", "program": "dft", "known_error": "In our tests of r²SCAN on nine mostly stiff crystals without moments, the gap's dE/d ln V was on average 1.0 eV from the measured one and its dE/dP 7 meV per GPa, though a soft crystal's error per GPa can be many times that."}, "notes": ["The slopes leave out spin–orbit coupling, which can change them.", "The remaining notes are on the crystal's structure and ground state.", "With spin–orbit coupling a gap in r²SCAN is usually too narrow, so it needn't be nearer the real one than the gap without."], "caution": "The crystal's structure or ground state is in some doubt; see the notes after the results.", "values": {"gap_slope_with_pressure_meV_per_GPa": 72.6, "gap_slope_with_log_volume_eV": -5.73, "least_direct_gap_slope_with_log_volume_eV": -5.73, "hydrostatic_bulk_modulus_GPa": 78.9}, "structure": {"cell": {"a": 3.904, "c": 49.27}, "sites": [["Hg", "3a", 0, 0, 0], ["Ga", "3a", 0, 0, 0.1919], ["Ga", "3a", 0, 0, 0.398], ["Ga", "3a", 0, 0, 0.5885], ["Ga", "3a", 0, 0, 0.795], ["P", "3a", 0, 0, 0.0494], ["P", "3a", 0, 0, 0.2399], ["P", "3a", 0, 0, 0.4461], ["P", "3a", 0, 0, 0.843], ["Se", "3a", 0, 0, 0.6374]], "relaxed_in": "r²SCAN", "starting_structure": "a calculated one, made by putting other elements into a structure from the Materials Project or the Crystallography Open Database and relaxing it with the learned potential PET-OMat"}, "ground_state": {"method": "r²SCAN", "program": "dft", "energy_above_hull_meV_per_atom": 29, "band_gap_eV": 1.2, "band_gap_with_spin_orbit_eV": 1.09, "magnetic_order": "none"}, "notes_on_the_results": {"notes": ["With 2% less and more volume (steps of 0.02 in ln V), and the shape and atoms relaxed, the pressure changes by +1.65 and −1.51 GPa, which is a bulk modulus of 78.9 GPa. Each 1% of volume changes a by 0.36% and c by 0.28%.", "The r²SCAN gap changes by +113 meV when squeezed and by −117 meV when stretched, so dE/d ln V is −5.73 eV and dE/dP is 72.6 meV per GPa.", "The gap stays direct, so the least direct gap has nearly the same slope.", "The remaining notes are on the crystal's structure and ground state.", "Without spin–orbit coupling, a narrow gap in r²SCAN of a compound of Sb, Te, Hg or Tl can be too wide as well as too narrow."]}, "run_times": {"this_property": ["r²SCAN relaxation in a fixed cell, 5 runs (10 atoms, 200 k-points): from 10 s (2 steps) to 17 s (4 steps) on 16 vCPUs (AMD EPYC), summing to 68 s.", "r²SCAN single point with band energies, 3 runs (10 atoms, 49 k-points): from 13 s (bands at 19 k-points) to 15 s (bands at 34 k-points) on 4 vCPUs (AMD EPYC), summing to 42 s.", "Together these used 21 vCPU-minutes."]}}